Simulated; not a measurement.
{"film": "amorphous In–Ga–Zn oxide (In:Ga:Zn = 2:1:1)", "defect": "one added H", "method": "Plane-wave PAW DFT in VASP 6.6.1, with the potentials In_d, Ga_d_GW, Zn, O and H, at 450 eV, in a periodic amorphous cell of about 72 metal atoms, made self-consistent at the one k-point (¼, ¼, ¼). Each run begins with a rough one in PBEsol, which in a charged cell gives a BRMIX warning, as it starts from neutral atoms. Every run is a single point at a structure that r²SCAN relaxed in our DFT code, in a cell that a learned potential had quenched. A defect's structure is a minimum from a search about one site. It needn't be the lowest there, nor its charge the stable one. The cell has one defect for about 100 O, and a uniform background cancels any charge. Its O are matched to the perfect film's by the least movement, which also names any vacant site, and a distance from the defect is from the nearest of that site and its H. r²SCAN and LAK are meta-GGAs, and HSE06 is a screened hybrid. A quadrupole coupling, as NMR sees it, is C_Q = eQV_zz/h, where V_zz is the largest principal value in size of the electric field gradient at the nucleus, with the atoms at rest and no spin. η is that tensor's asymmetry, from 0 to 1, and near 1 the sign of C_Q means little. Q is 2.85783 for ²H, −25.58 for ¹⁷O, 772 for ¹¹⁵In, 107 for ⁷¹Ga and 122 for ⁶⁷Zn, in mb (Pyykkö, Mol. Phys. 116, 1328, 2018), the last good to 8%. The cores are frozen, so their polarisation is left out. The atoms described are any H, any hydroxyl's O, the nearest metal to any H on metal and, where electrons are trapped, the nearby metal or pair of metals whose spheres gain most s electrons in r²SCAN. Beside an H, those must also match the metals that hold the electrons in our DFT code. If that leaves no O or no metal, the most changed one is added, which is that within 4 Å whose 1s level the defect moves most, up or down. In, Ga and Zn count as bonded to O within 2.65, 2.35 and 2.5 Å, and to H within 2.45, 2.2 and 2.25, and H to O within 1.3.", "film's_making": "The film is modelled by 8 cubic, periodic and stoichiometric cells of 171 atoms, with no surface and no hydrogen of their own. A learned potential cooled each from a melt, at 10 K/ps from 1,900 to 700 K, at no pressure. r²SCAN relaxed the cells to zero pressure, though a cube keeps a shear stress of about 1 GPa, and aged them: it put a vacancy (neutral, and +2) or a proton at each O, or a hydride beside each metal atom, relaxed, undid that and relaxed again, and kept any form that was over 0.04 eV lower with no O–O or metal–metal bond. A wider search can still find lower ones. A sputtered or ALD film isn't made so, and its structure may differ.", "known_errors": "Against PySCF's r²SCAN with all electrons in 11 small molecules, the gradients at In, Ga and Zn were on average 10 to 12% too small with the usual potentials, and 2 to 4% with semicore ones, which free the next s and p shells. With either they were about 4% too small at O, and 3% too large at H. In four cells of amorphous InGaZnO₄, semicore potentials raised In's by 10%, Ga's by 9% and Zn's by 4%. No value here is corrected for that. In five defects' cells with the usual potentials, a cutoff of 600 eV or four k-points moved an element's in r²SCAN by under 1% on average. No larger cell was tried, and no second code has repeated a film.", "lab_check": "Against seven measured couplings of Zn, Ga and O in crystalline oxides and hydroxides, r²SCAN's median miss was 20%, which misses our bar of 15%, LAK's 20% and HSE06's 18%. r²SCAN's were 20 to 26% too small at three Ga, 43% at the one Zn, and up to 17% too large at three O. With semicore potentials, which we tried afterwards, its median miss was 18%. We found none at In or H, or in a film.", "series": "Quadrupole couplings: added H atoms in amorphous In–Ga–Zn oxide (In:Ga:Zn = 2:1:1)", "cell": {"name": "cell 3, site 115", "atoms_with_no_defect": "In36 Ga18 Zn18 O99", "side_Å": 13.0, "film's_density_g/cm³": 6.1}, "charge": "+1", "hydrogen_is": "a hydroxyl", "atoms_within_4_Å_of_the_defect_or_described_below,_by_their_numbers_in_this_cell,_xyz_in_Å": "H 171: 0.00 0.00 0.00; O 75: 0.07 -0.92 0.43; O 103: -0.01 1.31 -0.79; Zn 66: 0.13 -0.32 2.38; O 111: -2.39 -0.24 -0.53; Ga 37: -1.48 -1.85 -0.79; In 10: 0.90 0.27 -2.40; In 7: 2.09 -1.61 0.34; O 137: 2.47 0.73 0.69; In 0: 1.18 2.43 0.51; O 147: -0.53 -1.49 -2.41; In 3: -1.95 1.61 -1.72; O 89: -1.54 0.85 2.54; O 145: 2.60 -0.78 -1.63; In 13: -3.05 0.69 1.19; O 136: 1.22 1.09 3.10; O 163: -1.08 -3.36 0.23; O 115: -2.66 2.52 0.09; O 119: -0.64 1.22 -3.51; O 76: -0.63 -1.91 3.25; O 83: 2.09 -1.91 2.64; Zn 63: -1.66 -2.94 2.02; O 92: -0.05 3.66 1.62", "nuclei": [{"nucleus": "²H of atom 171", "is": "a hydroxyl's H", "neighbours_(and_how_many_O_each_metal_has)": "nearest O at 1.022 and 1.53 Å; its O has Zn at 2.04 Å (4 O), In at 2.14 Å (6 O), Ga at 2.18 Å (5 O)", "C_Q_MHz": {"r²SCAN": 0.142, "LAK": 0.137, "HSE06": 0.142}, "η": {"r²SCAN": 0.06, "LAK": 0.07, "HSE06": 0.06}}, {"nucleus": "¹⁷O of atom 75", "is": "a hydroxyl's O", "neighbours_(and_how_many_O_each_metal_has)": "Zn at 2.04 Å (4 O), In at 2.14 Å (6 O), Ga at 2.18 Å (5 O); H at 1.022 Å", "from_the_defect_Å": 1.02, "in_the_perfect_film": "Zn at 1.90 Å (4 O), Ga at 1.97 Å (5 O), In at 2.05 Å (6 O)", "moved_from_there_Å": 0.13, "in_the_perfect_film_in_r²SCAN": {"C_Q_MHz": 5.76, "η": 0.19}, "C_Q_MHz": {"r²SCAN": -2.9, "LAK": -3.23, "HSE06": -2.94}, "η": {"r²SCAN": 0.32, "LAK": 0.26, "HSE06": 0.3}}, {"nucleus": "⁷¹Ga of atom 37", "is": "the most changed metal within 4 Å", "neighbours": "O at 1.86, 1.87, 1.91, 1.92 and 2.18 Å; nearest metal Zn at 2.85 Å", "from_the_defect_Å": 2.5, "in_the_perfect_film": "O at 1.89, 1.90, 1.91, 1.97 and 2.00 Å; nearest metal Zn at 2.99 Å", "moved_from_there_Å": 0.19, "in_the_perfect_film_in_r²SCAN": {"C_Q_MHz": -12.2, "η": 0.92}, "C_Q_MHz": {"r²SCAN": -15.9, "LAK": -16.2, "HSE06": -16.7}, "η": {"r²SCAN": 0.34, "LAK": 0.34, "HSE06": 0.32}}], "other_atoms_within_4_Å": {"columns": "the atom (and its neighbours), its distance from the defect in Å, C_Q in MHz in the perfect film in r²SCAN, the same here in r²SCAN, LAK and HSE06, and η here in r²SCAN", "rows": ["O 103 (In3) 1.53 6.00 3.52 3.21 3.76 0.59", "Zn 66 (4 O) 2.40 -24.2 -19.8 -20.1 -20.6 0.07", "O 111 (In3Ga) 2.46 3.22 -3.10 -2.97 -3.21 0.97", "In 10 (6 O) 2.58 -223 -222 -220 -234 0.98", "In 7 (6 O) 2.66 316 204 202 213 0.45", "O 137 (In3Ga) 2.66 2.68 2.42 2.30 2.53 0.74", "In 0 (5 O) 2.75 -191 -230 -228 -244 0.37", "O 147 (In2GaZn) 2.88 1.78 2.24 2.13 -2.35 0.97", "In 3 (6 O) 3.06 -212 178 176 187 0.91", "O 89 (InZn3) 3.08 2.60 -2.80 -2.60 -3.02 0.68", "O 145 (In4) 3.17 -2.05 -1.52 -1.42 -1.58 0.81", "In 13 (5 O) 3.34 186 197 195 209 0.52", "O 136 (InGaZn) 3.50 3.47 2.90 2.70 3.04 0.72", "O 163 (InGaZn) 3.54 6.54 6.41 6.09 6.58 0.27", "O 115 (In3Zn) 3.67 1.93 2.31 2.16 2.46 0.31", "O 119 (In4) 3.77 -2.90 -2.59 -2.49 -2.70 0.22", "O 76 (GaZn2, was GaZn3) 3.82 3.71 3.81 3.66 3.90 0.23", "O 83 (In2Ga, was In2Ga2) 3.87 -3.75 -4.01 -3.88 -4.13 0.99", "Zn 63 (3 O) 3.93 53.7 54.9 55.9 55.0 0.13", "O 92 (In3Zn) 4.00 2.43 1.93 1.74 2.09 0.87"]}, "run_times": ["r²SCAN ground state, with core levels and field gradients, in VASP, 2 runs (171 to 172 atoms): 623 to 889 s each on 16 vCPUs (Intel Xeon).", "LAK ground state, with core levels and field gradients, in VASP (172 atoms): 604 s on 16 vCPUs (AMD EPYC).", "HSE06 ground state, with core levels and field gradients, in VASP (172 atoms): 2,126 s on 16 vCPUs (AMD EPYC)."]}